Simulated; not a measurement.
{"formula": "WCo3", "space_group": "P6_3/mmc", "property": "dilute substitutional solute", "of": {"solute": "Zn"}, "method": {"name": "r²SCAN supercell, relaxed in a fixed cell and corrected for its strain", "program": "dft", "known_error": "In pure non-magnetic metals, plain r²SCAN missed 22 measured heats of solution by 0.13 eV on average and up to 0.5, 32 changes of volume by 0.6 Å³ and up to 3.8, with transition metals' the worst, and 18 bindings with a vacancy by 0.07 eV and up to 0.2, and all three heats at saturation were 0.3 to 0.7 eV too high; no compound was checked; no magnet was checked in this functional."}, "notes": ["One atom of Zn took the place of one of Co or W in an antiferromagnetic supercell of 64 atoms that repeats every 9.7 Å, and the atoms were relaxed in the fixed cell. Each of three unlike sites was calculated.", "The values leave out spin–orbit coupling.", "The remaining notes are on the crystal's structure and ground state.", "r²SCAN puts the magnetic metals Cr, Fe and Co too low in energy beside many of their compounds, so one that has been made can seem unstable, most of all where that element is among its competing phases.", "A non-collinear magnetic order, of which none was calculated, may be lower.", "r²SCAN can give a metal moments that are too large, or that the real one lacks, and can choose the wrong order."], "caution": "The crystal's structure or ground state is in some doubt; see the notes after the results.", "values": {"replaces": "Co", "heat_of_solution_from_its_element_eV": 0.41, "chemical_potential_of_the_replaced_atom_for_that_heat_from_its_element_eV": 0.0, "heat_of_solution_at_saturation_eV": 0.52, "change_of_volume_Å3_per_solute_atom": 2.6}, "structure": {"cell": {"a": 5.071, "c": 4.131}, "sites": [["W", "2c", "1/3", "2/3", 0.25], ["Co", "6h", 0.8373, 0.6746, 0.25]], "relaxed_in": "r²SCAN", "starting_structure": "a measured one from the Crystallography Open Database"}, "ground_state": {"method": "r²SCAN", "program": "dft", "energy_above_hull_meV_per_atom": 88, "magnetic_order": "antiferromagnetic"}, "notes_on_the_results": {"notes": ["Its heat of solution on Co is 0.41 eV, counted from hcp Zn (space group P6_3/mmc). By these energies the host lies above a mixture of other phases, and so can't grow in equilibrium. The conditions that those would set stand in for its growth, with a chemical potential, counted from the element at 0 K, of 0.00 eV for Co. The heat would be 0.45 eV on Co and 0.96 eV on W. At saturation the heat on Co is 0.52 eV, with chemical potentials, counted from the elements at 0 K, of −0.12 eV for Zn and 0.00 eV for Co, in equilibrium with elemental Co and solid Co₂Zn₃ from our own calculations. That heat depends on how stable solid Co₂Zn₃ really is, for which only a predicted structure was used. The higher the heat at saturation, the less dissolves. The host lies 88 meV per atom above its competing phases of other formulas, and is taken as level with them for the chemical potentials, which is a convention: setting them by the host and some of those phases could move a heat by many times that much.", "With the Zn on Co, relaxing moves the nearest atoms: 8 Co by 0.01 Å outwards on average; 4 W by 0.08 Å outwards on average. The Zn ends 0.04 Å off the site, and as nearest neighbours has 8 Co at 2.46 to 2.62 Å and 4 W at 2.60 to 2.67 Å. By the cell's stress and the host's bulk modulus, each atom of Zn would swell the crystal by 2.6 Å³, or 23% of a mean atom's volume. The Zn itself has next to no moment. The cell has a net moment of 0.79 μB.", "On Co the Zn would change the volume by +2.4 Å³, and has 8 Co at 2.46 to 2.61 Å and 4 W at 2.62 to 2.66 Å. On W it would change the volume by +0.5 Å³, and has 12 Co at 2.52 to 2.57 Å.", "No site between the atoms was calculated. Each cell was relaxed again after the Zn had been pushed 0.3 Å off its place, so that no symmetry could hold it. That gained no more than 0.02 eV. A lower form may still have been missed. Zero-point motion and the entropy of vibrations are left out.", "The remaining notes are on the crystal's structure and ground state.", "In its magnetic order, a distortion strains the crystal by up to 0.6% and shifts atoms by up to 0.01 Å, which is averaged out in the structure that is given."]}, "run_times": {"this_property": ["Choice of a supercell: 3 s on 16 vCPUs (AMD EPYC).", "r²SCAN single point, 3 runs (16 atoms, 864 k-points, spin-polarised): 26 to 31 s each on 16 vCPUs (AMD EPYC), summing to 86 s.", "r²SCAN single point, 3 runs (64 atoms, 6×6×6 k-mesh, spin-polarised): 5.0 to 6.2 min each on 32 vCPUs (AMD EPYC), summing to 17 min.", "r²SCAN relaxation in a fixed cell, 9 runs (64 atoms, 3×3×3 k-mesh, spin-polarised): from 2.8 min (4 steps) to 6.3 min (5 steps) on 16 vCPUs (AMD EPYC), summing to 38 min.", "Together these used 19 vCPU-hours.", "Its runs, timed or not, include those on the perfect crystal, but not any shared ones behind its elements' energies and its competing phases."]}}